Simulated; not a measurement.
{"formula": "La6Zn5", "space_group": "Immm", "property": "optical response and colour of a metal", "method": {"name": "r²SCAN", "program": "dft", "known_error": "In our tests on 21 metals, its reflectance near 633 nm missed the measured one by 4 percentage points in the median, but by 19 to 28 in copper, TiN and AuAl₂, and in an earlier test by 38 in VN."}, "notes": ["The spectrum is that of independent particles, without local fields or spin–orbit coupling. The free electrons' damping isn't calculated, but taken as 0.1 eV. The transitions between bands are smeared by 0.1 eV, and their lifetimes, which would smooth peaks and dips, are left out.", "A reflectance is a flat surface's at normal incidence, and the colour is that of its mirror reflection in daylight. They and ε are means over polarisations. The film is free-standing and has that mean ε, and the sunlight is AM1.5G. The sphere is far smaller than the wavelength, and a value for a range is a mean over photon energy.", "r²SCAN misplaces the f levels of La, so the transitions from or to them are unreliable.", "The lowest plasmon is taken as the first energy at which ε₁ rises through zero with an ε₂ under 2, or under 5 if that zero is sharp. The strongest peak of energy loss can lie far higher. Over 8 eV ε₁ often grazes zero, so the plasmon can be many eV wide, and another zero could have counted. Its energy hasn't been tested against measurement."], "values": {"unscreened_plasma_energy_of_free_electrons_eV": 2.92, "least_unscreened_plasma_energy_over_polarisations_eV": 2.72, "polarisation_of_plasmon_and_onset": "along a", "lowest_plasmon_eV": 11.68, "interband_onset_eV": null, "reflectance_percent": {"450 nm": 61, "550 nm": 61, "633 nm": 61, "650 nm": 61}, "permittivity_at_633_nm": {"ε1": -6.8, "ε2": 21}, "interband_ε2": {"0.5 eV": 80, "0.75 eV": 41, "1 eV": 27, "1.25 eV": 28, "1.5 eV": 27, "2 eV": 20, "3 eV": 8.1, "5 eV": 4.9}, "plasmonic_quality_−ε1/ε2_at_633_nm": 0.33, "colour_CIELAB": {"L*": 82, "a*": 1, "b*": 0, "C*": 1}, "sunlight_absorbed_by_an_opaque_piece_percent": 38, "daylight_through_a_10_nm_film_percent": 24, "width_of_hyperbolic_range_eV": 0.0, "absorption_of_a_small_sphere_in_water_um2_per_um3": {"400 to 700 nm": 20, "700 to 1350 nm": 5.2}, "mean_interband_ε2_from_800_to_2500_nm": 36}, "structure": {"cell": {"a": 5.237, "b": 7.533, "c": 15.693}, "sites": [["La", "4g", 0, 0.2491, 0], ["La", "8l", 0, 0.2472, 0.3374], ["Zn", "2b", 0, 0.5, 0.5], ["Zn", "4i", 0, 0, 0.1702], ["Zn", "4j", 0.5, 0, 0.3252]], "relaxed_in": "r²SCAN", "starting_structure": "a calculated one from the Alexandria database"}, "ground_state": {"method": "r²SCAN", "program": "dft", "energy_above_hull_meV_per_atom": 41, "magnetic_order": "none"}, "notes_on_the_results": {"notes": ["The free electrons' plasma energy is 2.92 eV (3.0 along a, 3.0 along b and 2.7 along c). The plasmon is given for light polarised along a, where the crystal conducts best. That polarisation's ε₁ first rises through zero at 1.19 eV, but with an ε₂ of 28 that is too damped to count as a plasmon. The lowest zero that is sharp, or has little loss, is the plasmon at 11.68 eV.", "For light polarised along a, the ε₂ of the transitions between bands is already over 1 at 0.3 eV, the lowest energy that is looked at, so no onset is given. A clear window, in which it stays under 1 just above the plasmon, is looked for only where the plasmon lies under 5 eV.", "At 633 nm, depending on the polarisation, it reflects 63% along a, 61% along b and 60% along c, a contrast of 4 points by the unrounded values.", "Between 0.5 and 5 eV, a small sphere of it in water absorbs with its most prominent peak at 4.84 eV, where its cross-section for each volume is 97 μm² per μm³ and ε is −2.5 + 4.7i for the polarisation that absorbs most. The sphere's plasmon needs ε₁ near −3.5 and a small ε₂.", "From 1.16 eV to 1.39 eV, ε₁ is negative for one polarisation and positive for another. But to count as hyperbolic it has to be larger in size than ε₂ in both, and no such range is 0.05 eV wide. Within that stretch it comes nearest at 1.24 eV, where ε is 0.60 + 30i along a, 2.5 + 26i along b and −4.0 + 30i along c."]}, "run_times": {"this_property": ["r²SCAN single point with independent-particle optics (11 atoms, 192 k-points, 96-point k-mesh for the optics, 222 bands, k·p interpolation between the k-points): 3.6 min on 4 vCPUs (AMD EPYC)."]}}